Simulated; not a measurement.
{"material": "amorphous Ge₁₄As₈Se₇₈", "nominal_atomic_percent": {"As": 8.0, "Ge": 14.0, "Se": 78.0}, "how_its_cells_were_made": "A learned potential (a NEP) cooled 6 melts of about 100 atoms (starting temperature 1200 K) at 0.7 K/ps, under 0.3 GPa, and another, PET-MAD, annealed them. VASP, in r²SCAN+rVV10 without spin, then relaxed each glass's atoms and volume at 0 K. The melts were cooled under a load, which was chosen to bring six trial glasses near their measured densities. So fast a quench leaves more disorder than a real glass has, and the composition may really crystallise or unmix.", "cell": "Number 5 of 6. One cell's values scatter about the glass's.", "atoms_in_the_cell": {"As": 8, "Ge": 14, "Se": 78}, "structure": {"method": "A learned potential's quench, last relaxed in r²SCAN+rVV10 by our DFT code.", "cubic_cell_side_angstrom": 14.696, "positions_angstrom": {"As": [[13.64, 2.2, 10.68], [2.72, 3.2, 10.68], [3.36, 6.62, 3.81], [8.46, 1.07, 6.99], [0.11, 11.12, 7.12], [10.3, 13.53, 12.67], [2.92, 2.95, 4.13], [7.62, 10.61, 6.96]], "Ge": [[9.01, 4.41, 6.39], [10.54, 2.71, 9.16], [8.32, 7.42, 6.58], [1.35, 14.58, 3.05], [12.65, 13.07, 5.67], [11.1, 1.46, 0.22], [0.24, 8.14, 9.55], [12.78, 5.39, 9.7], [6.56, 6.64, 0.43], [8.56, 10.86, 11.16], [1.8, 12.67, 14.66], [6.97, 0.16, 2.14], [4.49, 6.0, 12.23], [2.03, 0.16, 11.98]], "Se": [[0.98, 2.28, 5.33], [1.65, 4.94, 3.67], [12.92, 10.58, 11.49], [7.35, 11.22, 2.32], [4.55, 4.68, 10.27], [4.76, 2.94, 7.44], [8.48, 8.05, 0.5], [14.23, 11.61, 4.76], [10.89, 4.45, 10.78], [9.75, 11.13, 2.1], [5.33, 3.44, 1.81], [3.11, 6.48, 0.82], [2.54, 8.14, 9.07], [0.74, 14.69, 13.98], [9.61, 9.25, 7.29], [5.28, 0.1, 3.82], [9.32, 6.17, 4.83], [14.03, 7.58, 7.39], [0.33, 9.51, 2.39], [9.17, 0.16, 3.13], [6.48, 1.85, 0.53], [6.21, 10.18, 8.9], [4.34, 5.29, 7.21], [4.73, 8.16, 0.6], [10.32, 12.47, 5.58], [3.83, 1.67, 12.19], [0.59, 0.52, 10.1], [13.64, 14.46, 2.62], [9.73, 6.62, 13.79], [12.18, 4.72, 14.46], [8.1, 5.69, 8.18], [6.88, 5.16, 2.27], [6.47, 11.82, 10.58], [14.0, 6.74, 11.24], [11.5, 10.05, 9.69], [1.14, 9.15, 0.15], [2.39, 12.57, 2.25], [6.41, 8.72, 5.98], [10.41, 8.01, 12.03], [9.95, 2.16, 2.23], [1.64, 0.02, 5.4], [6.47, 14.46, 7.33], [8.43, 8.5, 10.86], [2.38, 5.97, 13.29], [6.53, 13.37, 5.25], [11.85, 7.61, 2.19], [11.46, 5.36, 1.98], [8.39, 0.26, 13.08], [6.42, 5.16, 13.27], [7.54, 2.79, 5.52], [14.19, 3.69, 8.84], [2.42, 1.75, 2.04], [10.0, 11.86, 9.54], [2.8, 12.69, 11.37], [3.84, 12.39, 13.45], [13.45, 12.94, 7.93], [11.43, 13.82, 0.11], [14.02, 7.62, 3.22], [0.13, 11.1, 14.04], [5.19, 5.6, 5.04], [11.91, 0.85, 9.65], [0.21, 10.43, 10.27], [8.26, 2.11, 9.18], [2.66, 9.98, 4.78], [2.17, 12.34, 7.55], [9.83, 2.11, 12.97], [6.71, 12.85, 0.81], [2.08, 7.78, 5.47], [9.42, 11.37, 13.31], [12.74, 0.53, 4.61], [2.83, 2.15, 8.48], [10.26, 10.5, 4.25], [11.9, 6.86, 8.07], [3.76, 10.8, 6.68], [11.07, 3.33, 6.92], [13.18, 2.65, 0.19], [5.15, 8.19, 11.58], [3.09, 9.19, 11.16]]}}, "density": {"method": "The volume that VASP's r²SCAN+rVV10 gave after the learned potential's quench.", "known_error": "It was about 4% under the measured density in 32 chalcogenide glasses and films.", "g_per_cm3": 4.07}, "thermal_conductivity": {"method": "Calculated by the harmonic theory of Allen and Feldman, in r²SCAN+rVV10 without spin, by our plane-wave PAW DFT code. That relaxed the cell's atoms again at its volume, to 0.003 eV/Å, and found its force constants by perturbation theory, at 300 eV and Γ. They were interpolated to 4×4×4 wavevectors, with the long-ranged forces of the Born charges. A mode's diffusivity sums its couplings to the others by the heat flux, and we gave that sum's delta function a Gaussian's standard deviation of 0.37 meV, which is four spacings of the lower half of the modes. The modes have Bose–Einstein statistics, and the structure is frozen at every temperature. Anharmonicity, the long free paths of sound waves, any electrons' heat and a film's interfaces are left out.", "known_error": "It usually reads low, and it failed its check on changes. For about 35 chalcogenide glasses and films at room temperature, it gave a median of about 0.75 of the measured value, and 0.6 to 1.15 for eight in ten. Most bulk selenides read about 0.7, as did Ge₂Sb₂Te₅, the best-measured film, while one laboratory's films and two Te-rich glasses mostly read high. It followed the changes among bulk Ge–Ga–Se glasses, but among like tellurides it did worse than assuming none. Other temperatures are unchecked, and many such glasses soften or crystallise below 600 K.", "at_300_k_w_per_m_k": 0.127, "along_x_y_and_z_at_300_k_w_per_m_k": [0.117, 0.147, 0.118], "by_temperature_w_per_m_k": {"100 K": 0.116, "150 K": 0.122, "200 K": 0.125, "250 K": 0.127, "300 K": 0.127, "400 K": 0.128, "500 K": 0.129, "600 K": 0.129}}, "dielectric_response": {"method": "Perturbation theory in r²SCAN+rVV10 by our DFT code, on one shifted k-point, with the ions' part from the harmonic modes at Γ. One soft mode can dominate that part in a cell.", "known_error": "These weren't checked against measurements, and defect levels in a quenched cell's gap can inflate them. In 99 chalcogenide cells the electronic constant was a median 6% above that of a method in VASP, and the static one 9%.", "electronic_dielectric_constant": 6.31, "static_dielectric_constant": 7.97, "mean_born_charges_e": {"As": 1.54, "Ge": 2.29, "Se": -0.57}}, "run_times": ["r²SCAN+rVV10 relaxation, perturbation theory with a field and Allen–Feldman sums in our DFT code (100 atoms): 1,238 s on 16 vCPUs (AMD EPYC)."]}